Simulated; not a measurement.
{"formula": "AlVO4", "space_group": "P-1", "property": "point defect", "of": {"defect": "Al on V's site", "site": ["V", "2i", 0.196, 0.1002, 0.8438]}, "method": {"name": "r²SCAN supercell at one k-point, searched from several starting structures in PBEsol, relaxed in VASP, given its energies by single points in our DFT code, corrected for its size, and set against HSE06's band edges", "program": "VASP 6.6.1 for the supercells' structures, with our DFT code for their energies, our DFT code for the band edges and the permittivity, our DFT code for the search for higher spins, and pydefect 0.10.1 for the correction", "known_error": "This sort of defect wasn't checked systematically, but donors' levels deeper than 0.1 eV were 0.4 eV from measured ones on average, and anion vacancies' 0.6 eV; formation energies were 0.5 eV off for Schottky and Frenkel pairs, nearly all in halides, and a like calculation of neutral oxygen vacancies was 0.8 eV off. All those tests but the oxygen vacancies' had VASP's energies for the supercells, and not our DFT code's. For those energies the cells weren't relaxed again in our DFT code, which would usually change the energies only slightly. A capture's relaxation and emission peak are more sensitive to that."}, "notes": ["Only the nearest neighbours are listed, so longer bonds may be left out. In such a compound of V, HSE06's gap may be too wide as well as too narrow, and the levels' depths err with it. The edges' error also passes into the formation energies of charged states, and of those with a shallow or localised carrier.", "The remaining notes are on the crystal's structure and ground state.", "In our tests on thirteen oxides of pentavalent V, the gap in r²SCAN was from 13% narrower than the measured one to 30% wider, and more often wider."], "caution": "Some of these results are doubtful; see the notes after them.", "values": {"host_band_gap_eV": 4.72, "stable_charges": null, "transition_levels": [{"charges": "+1/-1", "above_valence_band_eV": null, "below_conduction_band_eV": null}, {"charges": "-1/-2", "above_valence_band_eV": 2.56, "below_conduction_band_eV": 2.16}], "formation_energy_with_fermi_level_at_valence_band_top_eV": {"+1": 2.6, "0": null, "-1": 5.55, "-2": 8.11}, "formation_energy_with_fermi_level_in_mid_gap_eV": 3.19, "growth_for_these_energies": {"favours_the_defect": "most", "chemical_potentials_from_elements_at_0_K_eV": {"Al": -6.62, "V": -6.12}, "in_equilibrium_with": ["O₂ gas at 1000 K and 1 bar", "solid Al₂O₃ from the Materials Project"]}, "opposite_growth": {"chemical_potentials_from_elements_at_0_K_eV": {"Al": -5.37, "V": -3.98}, "in_equilibrium_with": ["solid V₉O₁₇", "solid V₆O₁₃ from the Materials Project"], "adds_to_formation_energy_eV": 0.89}, "unpaired_electrons": {"+1": 1, "-1": 1, "-2": 0}, "capture_of_a_carrier": {"charge_before": -2, "captures": "hole", "zero_phonon_line_eV": 2.56, "relaxation_energy_eV": null, "mean_phonon_energy_meV": null, "huang_rhys_factor": null, "classical_barrier_to_nonradiative_capture_eV": null, "emission_peak_if_radiative_eV": null, "emission_width_at_300_K_eV": null}}, "structure": {"cell": {"a": 6.523, "b": 7.744, "c": 9.12, "alpha": 96.21, "beta": 107.21, "gamma": 101.43}, "sites": [["Al", "2i", 0.0372, 0.1926, 0.4924], ["Al", "2i", 0.2509, 0.8003, 0.0918], ["Al", "2i", 0.4609, 0.383, 0.7101], ["V", "2i", 0.0029, 0.4963, 0.7552], ["V", "2i", 0.196, 0.1002, 0.8438], ["V", "2i", 0.4831, 0.1997, 0.3751], ["O", "2i", 0.0426, 0.2007, 0.9255], ["O", "2i", 0.0492, 0.0233, 0.6427], ["O", "2i", 0.0492, 0.349, 0.3522], ["O", "2i", 0.1553, 0.3684, 0.6741], ["O", "2i", 0.1594, 0.5976, 0.9319], ["O", "2i", 0.2486, 0.6353, 0.2365], ["O", "2i", 0.2529, 0.7972, 0.5326], ["O", "2i", 0.2577, 0.935, 0.9342], ["O", "2i", 0.3546, 0.2267, 0.5239], ["O", "2i", 0.3582, 0.0093, 0.246], ["O", "2i", 0.4562, 0.2427, 0.8612], ["O", "2i", 0.4778, 0.3818, 0.2852]], "relaxed_in": "r²SCAN", "starting_structure": "a calculated one from the Materials Project"}, "ground_state": {"method": "r²SCAN", "program": "our DFT code", "energy_above_hull_meV_per_atom": 0, "magnetic_order": "none"}, "notes_on_the_results": {"notes": ["Charges from +2 to −2 were calculated, in a supercell of 108 atoms whose images lie 10.7 Å apart. There, at one mean-value k-point, away from Γ, VASP relaxed 18 defect structures with PBEsol, and then, with r²SCAN, the best at each charge that the defect held. A relaxation stops, often at its first step in the second functional, once it is predicted to gain under 4 meV more in the first or 8 meV in the second, and that gain is counted. One that runs out of steps may have up to 50 meV left. The size correction (after Kumagai and Oba) uses a static permittivity of 7.8 to 9.4 by axis. Of three sites it is on the one that is lowest at a charge of −2, by 0.36 and 0.84 eV in PBEsol. Its other charges were started only there, and on another site its levels may differ.", "Aligned by the mean electrostatic potential, HSE06's valence-band top lies 0.73 eV below r²SCAN's, and its conduction-band bottom 0.53 eV above r²SCAN's, whose gap is 3.45 eV with the supercell's settings. Unless it is said below, a deep level stays put while those edges move, so its depth changes by that edge's shift.", "The formation energies and levels are from single points in our DFT code with r²SCAN, at the same k-point, on the structures that VASP relaxed: the perfect cell's and the defect's at charges of +2, +1, 0, −1 and −2. The elements' energies are our DFT code's too, as the chemical potentials are. The structures, the spins, the orbitals that decide which states count and the relaxation that follows a capture are VASP's. So are r²SCAN's own gap and band edges above, and the energy by which the perfect crystal traps a carrier, which therefore compares only roughly with the energies here.", "At a charge of −2, it has 4 O at 1.69 to 1.81 Å, where V had 4 O at 1.65 to 1.78 Å. At a charge of −1, with one unpaired electron and 84% of the atoms' spin on two O, it has 4 O at 1.72 to 1.77 Å, where V had 4 O at 1.65 to 1.78 Å. At a charge of +1, with one unpaired electron and 92% of the atoms' spin on two O, it has 5 O at 1.69 to 1.94 Å, where V had 4 O at 1.65 to 1.78 Å, and lies 0.5 Å off the site, and one O atom has moved 1.0 Å off its site.", "At a charge of 0 it or the atoms near it can rearrange, but the best such structure that was found didn't come out stable: it has 4 O at 1.73 to 1.80 Å, where V had 4 O at 1.65 to 1.78 Å, and lies 0.4 Å off the site, and one O atom has moved 0.9 Å off its site.", "Where a closed shell's last filled and first empty orbitals lay close in energy and were at least partly localised, our DFT code relaxed it in r²SCAN both without spin and as a triplet. For the charge of +2, where they lay 0.07 eV apart, the triplet lies 0.23 eV higher than the closed shell once the spread carriers have moved with the band edges (0.51 eV lower before). So the spin at +2 is unsure in r²SCAN. No state with opposed spins and no net moment was sought.", "For the charge of +2 the higher spin is passed over only for how its spread carriers are counted. With the true, wider gap the defect might hold them otherwise than in r²SCAN, and that spin might then be the lower. So the energy at a charge of +2 turns on that, and isn't settled. That leaves the list of stable charges unsettled.", "At a charge of −2 the defect can capture a hole from the valence-band top, which frees 2.56 eV. The energy that the atoms then give to phonons is uncertain, since before they move the captured carrier may lie partly in a band, so it isn't given, and nor is what follows from it. Any error in HSE06's gap passes into these energies. The hole is taken from its band's edge, though by this method it first traps itself in this crystal, by 0.53 eV, which would lower the zero-phonon line by as much.", "This method gives each carrier all of its band edge's move from r²SCAN to HSE06, or none of it, though a carrier may really take a part. Carriers that several atoms near the defect share are given none, which may leave the calculated state too low at a charge of +2. So the energy at a charge of +2 turns on that, and isn't settled.", "These numbers aren't settled, and are only for information. With the Fermi level at the valence-band top, the formation energy came out at 2.79 eV at a charge of +2.", "O₂ is taken as no richer than at 1000 K and 1 bar, and all else is at 0 K. With the Fermi level near enough to the conduction-band bottom its energy is below zero, so it would form until it had pushed the Fermi level back.", "With two or more holes, this defect may have a lower structure than the search found, since two O atoms can then bond, and not every pair was tried. So the values that this is likeliest to change aren't given, and the others are for the structures that were found."]}, "run_times": {"this_property": ["Our DFT code, r²SCAN single point (36 atoms, 24 k-points): 8 s on 16 vCPUs (AMD EPYC).", "Our DFT code, r²SCAN single point, 6 runs (108 atoms, 1 k-point): from 32 s to 66 s (spin-polarised, charged cell) on 4 vCPUs (Intel Xeon), summing to 5.0 min.", "Our DFT code, HSE06 single point with band energies (36 atoms, 12 k-points, bands at 4 k-points): 3.2 min on 16 vCPUs (AMD EPYC).", "Our DFT code, r²SCAN single point with band energies (36 atoms, 60 k-points, bands at 4 k-points): 13 s on 16 vCPUs (AMD EPYC).", "Our DFT code, r²SCAN DFPT Γ-point phonons, permittivity and Born charges with their ground state (36 atoms, 24 k-points, further k-points of its own for the field's response): 1.7 min on 16 vCPUs (AMD EPYC).", "pydefect, finite-size charge corrections, 21 runs: 2 to 3 s each on 4 vCPUs, summing to 45 s.", "Our DFT code, r²SCAN relaxation of a supercell's atoms, to compare its spins, 2 runs (108 atoms, 1 k-point): 7.8 min (4 steps) and 14 min (spin-polarised, 5 steps) on 4 vCPUs (Intel Xeon).", "Its runs, timed or not, include those on the perfect crystal, and any on an element, but not those behind its hull of competing phases."]}}